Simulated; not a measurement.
{"material": "amorphous Sb₅₃Se₄₇", "family": "infrared chalcogenide glasses", "design": {"base": "Sb", "second": "Se", "second_percent": 47, "third": null, "third_percent": 0, "fourth": null, "fourth_percent": 0}, "nominal_atomic_percent": {"Sb": 53.0, "Se": 47.0}, "method": "A learned potential (a NEP) cooled 6 melts of about 100 atoms (starting temperature 1200 K) at 0.7 K/ps, under 0.3 GPa, and another, PET-MAD, annealed them. r²SCAN+rVV10 then relaxed each glass's atoms and volume at 0 K. The melts were cooled under a load, which was chosen to bring six trial glasses near their measured densities. So fast a quench leaves more disorder than a real glass has, and the composition may really crystallise or unmix. The cells were relaxed in r²SCAN+rVV10 at one k-point, without spin, first by VASP and then more tightly by our DFT code, which moved a cell's atoms by up to 0.60 Å. The density, the neighbours, the spectrum and HSE06's levels are our DFT code's, of the cells as it left them. The moduli, the formation energy and any dielectric constant are VASP's, of the cells as VASP had left them. A cell counts as relaxed if no force is over 0.15 eV/Å. A learned potential proposes how the ions follow a strain or a field, and directions in which it slides are pinned. That can leave one cell's modulus a fifth too high. The moduli are Voigt's averages, an upper bound. Neighbours are counted within 0.4 Å of the sum of their covalent radii but not across four-membered rings, and their means are over the atoms. The mean bond length averages each kind of bond's median. The formation energy is from the elements' crystals and molecules, whose runs had their own cutoff and k-meshes, with no correction. The electrons' responses are plain r²SCAN's. The spectrum is our DFT code's, of independent electrons on a 2×2×2 mesh, with the empty bands raised by HSE06's shift. Tauc's line is fitted where α is 100,000 to 400,000 per cm. The index is at 1550 nm, from that spectrum alone. The index leaves out the defects' absorption, below the Tauc gap or under 0.25 eV in r²SCAN. From that cut up to the foot of the range of Tauc's fit, or to 0.2 eV above the cut if that is higher, ε₂ is capped by a curve of Tauc's form, (1 − cut/E)², which is scaled to meet the spectrum there, so that ε₂ falls to zero with no step. That shape is a choice. The index's standard error holds the cut and the cap still. A nearly gapless cell's index can be a fifth from the others'. In plain r²SCAN the mean gap of the cells is 0.57 eV at Γ, but 0.36 eV on the spectrum's mesh, so a gap at Γ can overstate a cell's band gap.", "check_against_measurements": {"summary": "Against measurements on chalcogenide films and glasses, this method's mean error, and its root-mean-square error in a change, were: density 3% low and 4% (32 cases, and 1 with no value); Young's modulus 14% low and 20% (32 cases); index 7% high and 11% (18 cases); dielectric constant κ 4% high and 24% (8 cases, and 2 with no value); Tauc gap 22% low and 29% (27 cases). Over amorphous materials of all sorts, they were 1% high and 2% for 50 bond lengths, and 1% high and 13% for 53 coordination numbers. Between like materials the Tauc gap did no better than predicting no change. There were too few cases to judge dielectric constant κ. No formation energy or thermal conductivity was compared. The check didn't have the cap on the spectrum, or our DFT code's relaxation, spectra and levels, so the errors with those are untested.", "properties": {"density": {"bar": "met", "least_change_taken_as_resolved": "10%"}, "Young's modulus": {"bar": "missed, with an error in a change of 20%, against a bar of 13% and 44% for predicting no change", "least_change_taken_as_resolved": "22%"}, "refractive index": {"bar": "missed, with an error in a change of 11%, against a bar of 3.5% and 22% for predicting no change", "least_change_taken_as_resolved": "13%"}, "mean bond length": {"bar": "missed, with an error in a change of 2.7% among films, against a bar of 2% and 22% for predicting no change", "least_change_taken_as_resolved": "4%"}, "mean coordination number": {"bar": "missed, with an error in a change of 13% (15% among films), against a bar of 10% and 69% for predicting no change", "least_change_taken_as_resolved": "17%"}}, "failed": {"Tauc gap, between like materials": "an error in a change of 29%, against a bar of 9% and 24% for predicting no change"}}, "density_g_per_cm3": {"mean": 5.504, "standard_error": 0.034, "cells": 6}, "youngs_modulus_gpa": null, "refractive_index": {"mean": 4.067, "standard_error": 0.064, "cells": 6}, "tauc_gap_ev": {"mean": 0.811, "standard_error": 0.035, "cells": 6}, "mean_coordination": {"mean": 2.653, "standard_error": 0.018, "cells": 6}, "mean_bond_length_angstrom": {"mean": 2.713, "standard_error": 0.002, "cells": 6}, "formation_energy_ev_per_atom": {"mean": -0.109, "standard_error": 0.003, "cells": 6}, "reuss_lower_bound_on_youngs_modulus_gpa": null, "neighbours": {"Sb": {"Sb": {"number": 1.296, "median_distance_angstrom": 2.916}, "Se": {"number": 1.855, "median_distance_angstrom": 2.643}}, "Se": {"Sb": {"number": 2.092, "median_distance_angstrom": 2.643}}}, "spectrum": {"note": "Near and below the gap it includes the defect states that so fast a quench leaves. There one cell's transition can dominate, and so coarse a mesh can exaggerate it. Points that those lowest transitions dominate are left out.", "photon_energy_ev": [0.8, 1.3, 1.8, 2.3, 2.8, 3.3, 3.8], "epsilon_2": [1.301, 5.536, 10.629, 14.756, 16.59, 17.0, 15.336]}, "each_cells_hse06_gap_between_levels_at_gamma_ev": [0.585, 0.529, 0.937, 0.999, 0.92, 0.749], "hse06_shift_of_the_spectrum_ev": 0.276, "each_cells_refractive_index": [4.135, 4.331, 4.078, 3.931, 3.958, 3.956], "notes_on_the_results": {"why_null": "Values of youngs_modulus_gpa and reuss_lower_bound_on_youngs_modulus_gpa that aren't known to be sound are left out.", "remarks": ["Cell 1 gave no response to a field. As VASP had left it, its gap in r²SCAN is under 0.25 eV, which is too narrow for a finite field.", "Cell 2 gave no response to a field. As VASP had left it, its gap in r²SCAN is under 0.25 eV, which is too narrow for a finite field.", "Cell 4 gave no response to a field. The electrons didn't reach self-consistency.", "HSE06's highest filled and lowest empty levels at Γ may be a defect's.", "HSE06's shift is how much further apart it puts the six levels on each side of the gap, on average, than r²SCAN does.", "Tauc's line is fitted to the cells' mean r²SCAN spectrum of independent electrons, raised by HSE06's shift, where α is 100,000 to 400,000 cm⁻¹.", "The cells that have a spectrum have a mean density of 5.504 g/cm³.", "The index depends on the place and the shape of its cut. With a linear ramp from 0.2 eV below the cut to 0.2 eV above it, in place of the cap, it would be 4.147."]}, "run_times": ["melt and quench on a learned NEP in LAMMPS, and an anneal on PET-MAD-S 1.6, 6 runs (98 to 102 atoms): 829 to 1,030 s each on 4 vCPUs (AMD EPYC).", "r²SCAN+rVV10 relaxation in our DFT code, 6 runs (98 to 102 atoms): 92 to 357 s each on 8 vCPUs (AMD EPYC, Intel Xeon).", "r²SCAN optical spectrum and HSE06 levels in our DFT code, 6 runs (98 to 102 atoms): 113 to 223 s each on 16 vCPUs (AMD EPYC)."]}